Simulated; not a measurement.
{"formula": "CeIr4B4", "space_group": "P4_2/n", "property": "Mössbauer parameters", "of": {"nucleus": "193Ir"}, "method": {"name": "r²SCAN", "program": "dft", "known_error": "These runs use the DFT code's usual PAW data, as the ground state did."}, "notes": ["The hyperfine field rests on the calculated magnetic order, leaves out its orbital and dipolar parts, which can be as large, and isn't given as a value. It has hardly been tested at this nucleus, and may be several times off.", "Spin–orbit coupling is left out, which can move the gradients at and beside Ce and Ir. In our tests it moved some heavy elements' by next to nothing, and Bi's in Bi₂Se₃ by over half.", "The gradients are those of the magnetic state, whose order, uneven filling of the orbitals or slight distortion can give a site a gradient or an asymmetry that the structure's symmetry forbids.", "Where the asymmetry is near 1, the signs and Vzz's axis say little.", "A range runs over a site's atoms, which the magnetic state makes differ.", "The remaining notes are on the crystal's structure and ground state.", "A real form can lie above another if it is made at high pressure or temperature. DFT can also misrank two forms, as r²SCAN puts rutile above anatase, and hcp Co above bcc.", "r²SCAN leaves the 4f electron of trivalent Ce at the Fermi level, which can make an insulator a metal. A partly filled 4f shell has several states in r²SCAN, and a calculation can end in one that is up to 0.1 eV per atom above the lowest.", "r²SCAN can give a metal moments that are too large, or that the real one lacks, and can choose the wrong order."], "caution": "The crystal's structure or ground state is in some doubt; see the notes after the results.", "structure": {"origin_choice": 2, "cell": {"a": 7.688, "c": 3.95}, "sites": [["Ce", "2a", 0.25, 0.25, 0.25], ["Ir", "8g", 0.089, 0.6414, 0.1416], ["B", "8g", 0.0291, 0.9081, 0.1427]], "relaxed_in": "r²SCAN", "starting_structure": "a calculated one from the Materials Project"}, "values": {"sites": {"Ir": {"isomer_shift_mm_per_s": 0.14, "quadrupole_splitting_mm_per_s": {"from": -2.05, "to": -1.97}, "Vzz_1e21_V_per_m2": -11.9, "asymmetry": {"from": 0.68, "to": 0.87}, "Vzz_axis": "towards a neighbouring B", "contact_hyperfine_field_T": null}}}, "ground_state": {"method": "r²SCAN", "program": "dft", "energy_above_hull_meV_per_atom": 9, "magnetic_order": "antiferromagnetic"}, "notes_on_the_results": {"notes": ["The parameters are for atoms at rest. Velocities are for the γ ray of 73 keV. The splitting has the sign of eQVzz, for the ground level's tabulated quadrupole moment Q of +751 mb (Stone, IAEA, INDC(NDS)-0833, 2021).", "At Ir the calculation gives a contact hyperfine field of size 0.4 to 0.6 T.", "The isomer shift is against Ir metal, from the density at the nucleus by a straight line that is fitted to the measured shifts of 7 sites. So few sites make the known error itself unsure, and five of them are complex ions, which we calculated in salts of our own choice.", "The remaining notes are on the crystal's structure and ground state.", "The crystal lies 9 meV per atom above another structure of this formula, one from our own calculations in space group P-1.", "In its magnetic order, a distortion strains the crystal by up to 0.3% and shifts atoms by up to 0.03 Å, which is averaged out in the structure that is given."]}, "run_times": {"this_property": ["r²SCAN single point with electric field gradients (36 atoms, 240 k-points, spin-polarised): 3.4 min on 16 vCPUs (Intel Xeon).", "r²SCAN single point with electric field gradients on a coarser k-mesh as a check, 2 runs (36 atoms, 108 k-points, spin-polarised): 80 s to 2.5 min each on 16 vCPUs (Intel Xeon).", "Together these used 1.9 vCPU-hours."]}}